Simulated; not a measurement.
{"formula": "AgIBr", "space_group": "P-1", "property": "effective masses", "method": {"name": "r²SCAN+rVV10 without spin–orbit coupling or phonons, as the bare bands' conductivity masses, averaged over each edge's carriers at 300 K", "program": "The DFT code and BoltzTraP2 26.3.1"}, "notes": ["A carrier's mass is the harmonic mean over directions.", "The distance to the next band is the least at one k-point, among the states within 0.1 eV of the edge.", "Spin–orbit coupling on its heavy atoms can change the masses markedly.", "Coordinates of k are in the reciprocal axes of the conventional cell."], "caution": "Some of these results are doubtful; see the notes after them.", "structure": {"cell": {"a": 4.177, "b": 5.679, "c": 8.821, "alpha": 113.54, "beta": 99.59, "gamma": 100.65}, "sites": [["Ag", "2i", 0.2438, 0.2283, 0.4092], ["I", "2i", 0.4061, 0.8905, 0.1069], ["Br", "2i", 0.1344, 0.6603, 0.3577]], "relaxed_in": "r²SCAN+rVV10", "starting_structure": "a calculated one from the Open Quantum Materials Database"}, "values": {"electron_mass_mₑ": 0.47, "electron_masses_by_direction_mₑ": {"at 3° from [11−1]": 0.19, "at 18° from a": 1.6, "at 25° from the normal to the ac plane": 2.0}, "electron_density_of_states_mass_mₑ": 1.2, "effective_density_of_conduction_states_at_300_K_per_cm3": 3.4e+19, "conduction_bottom_at": "near k = (0.05, 0.14, −0.34)", "distance_to_the_next_conduction_band_eV": 2.23, "hole_mass_mₑ": 0.74, "hole_masses_by_direction_mₑ": {"at 19° from [01−1]": 0.39, "at 11° from [1−1−1]": 0.72, "at 16° from the normal to the bc plane": 9.2}, "hole_density_of_states_mass_mₑ": 2.0, "effective_density_of_valence_states_at_300_K_per_cm3": 6.8e+19, "valence_top_at": "zone-boundary point k = (0.5, −0.5, 0)", "distance_to_the_next_valence_band_eV": 0.36}, "ground_state": {"method": "r²SCAN+rVV10", "program": "dft", "energy_above_hull_meV_per_atom": 35, "magnetic_order": "none"}, "notes_on_the_results": {"notes": ["HSE06 puts the valence top at zone-boundary point k = (0, 0.5, 0), so the holes' masses may differ from these.", "The gap of these bands, 0.93 eV, is well under HSE06's with spin–orbit coupling, 1.57, so a light band's mass is probably too light.", "The remaining notes are on the crystal's structure and ground state.", "The crystal's relaxation moved far from the starting structure.", "The crystal's strongest bonds, judged by their lengths, formed layers before its relaxation, and now form a three-dimensional network.", "At its size, the gap in r²SCAN+rVV10 is typically 20 to 40% too narrow, by our tests, and can be under half the real one."], "on_the_method": {"known_error": "These bands' gap is far from HSE06's, which our tests don't cover, and a light band's mass can then be off by a factor of two or more."}}, "run_times": {"this_property": ["r²SCAN+rVV10 single point with band energies, 5 runs (6 atoms, 56 k-points): from 5 s (bands at 176 k-points) to 10 s (bands at 320 k-points) on 16 vCPUs, summing to 36 s.", "r²SCAN+rVV10 single point with band energies (6 atoms, 56 k-points, bands at 1 k-point): 11 s on 4 vCPUs (Intel Xeon).", "BoltzTraP2, band interpolation and Boltzmann transport (6 atoms, 3 bands, 694 irreducible k-points): 11 s on 4 vCPUs (AMD EPYC).", "Together these used 11 vCPU-minutes."]}}